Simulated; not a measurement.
{"formula": "ScHf2Cu4Ge4", "space_group": "Immm", "property": "optical response and colour of a metal", "method": {"name": "r²SCAN", "program": "dft", "known_error": "In our tests on 21 metals, its reflectance near 633 nm missed the measured one by 4 percentage points in the median, but by 19 to 28 in copper, TiN and AuAl₂, and in an earlier test by 38 in VN."}, "notes": ["The spectrum is that of independent particles, without local fields or spin–orbit coupling. The free electrons' damping isn't calculated, but taken as 0.1 eV. The transitions between bands are smeared by 0.1 eV, and their lifetimes, which would smooth peaks and dips, are left out.", "A reflectance is a flat surface's at normal incidence, and the colour is that of its mirror reflection in daylight. They and ε are means over polarisations. The film is free-standing and has that mean ε, and the sunlight is AM1.5G. The sphere is far smaller than the wavelength, and a value for a range is a mean over photon energy.", "r²SCAN puts the filled d bands of Cu too high, so any transitions from them begin too low, in a true metal by some tenths of an eV.", "The lowest plasmon is taken as the first energy at which ε₁ rises through zero with an ε₂ under 2, or under 5 if that zero is sharp. The strongest peak of energy loss can lie far higher. Over 8 eV ε₁ often grazes zero, so the plasmon can be many eV wide, and another zero could have counted. Its energy hasn't been tested against measurement."], "structure": {"cell": {"a": 3.969, "b": 6.525, "c": 13.187}, "sites": [["Sc", "2a", 0, 0, 0], ["Hf", "4j", 0.5, 0, 0.3761], ["Cu", "8l", 0, 0.3056, 0.3273], ["Ge", "4h", 0, 0.1985, 0.5], ["Ge", "4i", 0, 0, 0.2161]], "relaxed_in": "r²SCAN", "starting_structure": "a calculated one from the Open Quantum Materials Database"}, "values": {"unscreened_plasma_energy_of_free_electrons_eV": 3.5, "least_unscreened_plasma_energy_over_polarisations_eV": 2.74, "polarisation_of_plasmon_and_onset": "along b", "lowest_plasmon_eV": 17.15, "interband_onset_eV": null, "reflectance_percent": {"450 nm": 50, "550 nm": 50, "633 nm": 49, "650 nm": 48}, "permittivity_at_633_nm": {"ε1": 11, "ε2": 20}, "interband_ε2": {"0.5 eV": 45, "0.75 eV": 27, "1 eV": 19, "1.25 eV": 17, "1.5 eV": 20, "2 eV": 20, "3 eV": 19, "5 eV": 10}, "colour_CIELAB": {"L*": 76, "a*": -1, "b*": 0, "C*": 1}, "sunlight_absorbed_by_an_opaque_piece_percent": 49, "daylight_through_a_10_nm_film_percent": 21, "width_of_hyperbolic_range_eV": 0.0, "absorption_of_a_small_sphere_in_water_um2_per_um3": {"400 to 700 nm": 11, "700 to 1350 nm": 5.4}, "mean_interband_ε2_from_800_to_2500_nm": 24}, "ground_state": {"method": "r²SCAN", "program": "dft", "energy_above_hull_meV_per_atom": 24, "magnetic_order": "none"}, "notes_on_the_results": {"notes": ["The free electrons' plasma energy is 3.50 eV (3.5 along a, 4.1 along b and 2.7 along c). The plasmon is given for light polarised along b, where the crystal conducts best. That polarisation's ε₁ first rises through zero at 1.06 eV, but with an ε₂ of 20 that is too damped to count as a plasmon. The lowest zero that is sharp, or has little loss, is the plasmon at 17.15 eV.", "Up to 8 eV, the mean ε₂ of the transitions between bands has a local peak of 21 at 2.4 eV. For light polarised along b, the ε₂ of the transitions between bands is already over 1 at 0.3 eV, the lowest energy that is looked at, so no onset is given. A clear window, in which it stays under 1 just above the plasmon, is looked for only where the plasmon lies under 5 eV.", "At 633 nm, depending on the polarisation, it reflects 48% along a, 48% along b and 51% along c, a contrast of 3 points.", "The absorption of a small sphere of it in water has no strong, clear peak between 0.5 and 5 eV, but rises to 49 μm² per μm³ by 5 eV. The sphere's plasmon needs ε₁ near −3.5 and a small ε₂.", "From 3.26 eV to 3.82 eV, ε₁ is negative for one polarisation and positive for another, and that is the widest of several such stretches. But to count as hyperbolic it has to be larger in size than ε₂ in both, and no such range is 0.05 eV wide. Within that stretch it comes nearest at 3.64 eV, where ε is 1.4 + 16i along a, −6.2 + 14i along b and 0.12 + 16i along c."]}, "run_times": {"this_property": ["r²SCAN single point with independent-particle optics (11 atoms, 432 k-points, 166 bands, k·p interpolation between the k-points): 3.2 min on 4 vCPUs (Intel Xeon)."]}}